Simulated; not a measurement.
{"formula": "NiRhAuSn", "space_group": "F-43m", "property": "Mössbauer parameters", "of": {"nucleus": "119Sn"}, "method": {"name": "r²SCAN", "program": "dft", "known_error": "In our tests its isomer shifts missed 27 measured ones by 0.12 mm/s on average, and its splittings were typically a quarter off, and too large for tin(II)."}, "notes": ["The parameters are for atoms at rest. Velocities are for the γ ray of 23.87 keV.", "The isomer shift is against CaSnO₃ or SnO₂, from the density at the nucleus by a straight line that is fitted to the measured shifts of 27 sites. How well it ranks similar crystals hasn't been tested.", "The values leave out spin–orbit coupling."], "structure": {"cell": {"a": 6.265}, "sites": [["Ni", "4a", 0, 0, 0], ["Rh", "4b", 0.5, 0.5, 0.5], ["Au", "4c", 0.25, 0.25, 0.25], ["Sn", "4d", 0.75, 0.75, 0.75]], "relaxed_in": "r²SCAN", "starting_structure": "a calculated one from the Open Quantum Materials Database"}, "values": {"sites": {"Sn": {"isomer_shift_mm_per_s": 1.42, "quadrupole_splitting_mm_per_s": 0}}}, "ground_state": {"method": "r²SCAN", "program": "dft", "energy_above_hull_meV_per_atom": 126, "magnetic_order": "none"}, "notes_on_the_results": {"notes": ["By Löwdin's projections, Sn's valence shell holds 1.40 s and 2.92 p electrons. These counts move charge from anions to cations, so they compare only between sites with like neighbours, and to about 0.03 electron. In a few test crystals an s electron was worth about +3.6 mm/s of shift, and a p electron −0.4."]}, "run_times": {"this_property": ["r²SCAN single point with electric field gradients, 2 runs (4 atoms): 48 s (19×19×19 k-mesh) and 77 s (25×25×25 k-mesh) on 4 vCPUs (Intel Xeon).", "r²SCAN single point (4 atoms, 15×15×15 k-mesh): 47 s on 4 vCPUs (Intel Xeon).", "Together these used 11 vCPU-minutes."]}}